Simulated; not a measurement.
{"material": "β-Ga₂O₃/β-AlIn₀.₂₅Ga₀.₇₅O₃ on β-AlGaO₃(−201)", "family": "junctions of β-Ga₂O₃'s alloys", "design": {"substrate": "beta-AlGaO3", "face": "-201", "first": "beta-Ga2O3", "second": "beta-AlIn0.25Ga0.75O3"}, "junction": "β-Ga₂O₃/β-AlIn₀.₂₅Ga₀.₇₅O₃ on β-AlGaO₃(−201)", "structure": "β-gallia", "substrate": "β-AlGaO₃", "face": "(−201)", "method": {"program": "dft", "version": "0.2.0 for most permittivities and relaxations of superlattices", "settings": "PAW at 520 eV. Each layer is relaxed in r²SCAN as a strained bulk crystal. Its band edges are those of a dielectric-dependent hybrid, which is PBE0 with its share of exact exchange set once to the inverse of the layer's electronic permittivity in r²SCAN. r²SCAN adds the shifts from a finer k-mesh and from spin–orbit coupling. The potentials at the atoms of an r²SCAN superlattice line up the two layers, whose middles are held while the interfaces relax, and the barriers are the mean of its two interfaces'."}, "check_against_measurements": {"summary": "The barrier for electrons was compared with 10 measured junctions of β-(Al,Ga)₂O₃ on β-Ga₂O₃ (Bhuiyan et al., 2020, 2021 and 2023; Wakabayashi et al., 2018), each a valence offset from photoemission plus measured gaps, with up to 52% Al, which was rounded to eighths. Its mean error was 0.07 eV in a value and 0.12 eV in a change between two junctions, but nine of the ten come from one laboratory and are uncertain by 0.15 to 0.2 eV, and four are on (100), which isn't offered here since its calculated value depends by up to 0.2 eV on where the alloy's cell is cut. The barrier for holes, on which the type of alignment rests, failed its check, and the face's effect, alloys with In or more Al, other substrates and the gaps are unchecked.", "properties": {"barrier for electrons": {"bar": "met", "least_change_taken_as_resolved": "0.2 eV"}}, "failed": {"barrier for holes": "an error in a change of 0.133 eV, against a bar of 0.06 and 0.125 for predicting no change"}}, "warnings": "An alloy is one small ordered cell, the interfaces are undoped, and the atoms don't vibrate. Whether a layer could be grown, or would relax its strain, separate or take another structure, is untested.", "definitions": "The barrier for electrons is the second layer's conduction edge less the first's, and that for holes is the first's valence edge less the second's. Of the four methods, the last is the result, and the only one that the check against measurements speaks of. The substrate only sets the lattice in the plane. Strain is positive under tension, against a lattice that in an alloy is interpolated linearly between calculated ones.", "barriers_from_the_first_layer_into_the_second_eV": {"r²SCAN": {"electrons": 0.545, "holes": -0.184}, "HSE06": {"electrons": 0.478, "holes": -0.168}, "dielectric-dependent hybrid": {"electrons": 0.58, "holes": 0.025}, "that hybrid with spin–orbit coupling": {"electrons": 0.581, "holes": 0.024}}, "calculated_alignment": "between straddling and staggered, as one barrier is under 0.1 eV", "layers": [{"material": "β-Ga₂O₃", "is_an_ordered_model_of_an_alloy": false, "strains_along_the_cell_vectors_in_the_plane_percent": [-1.86, -2.14], "principal_strains_in_the_plane_percent": [-2.14, -1.86], "strain_along_the_growth_percent": 1.57, "mean_bonds_A": {"Ga–O": 1.98, "Ga–O in tetrahedra": 1.834}, "electronic_permittivity_r2scan": 3.74, "share_of_exact_exchange": 0.267, "orbitals_of_the_edges_r2scan": {"valence": {"O 2p": 0.987, "Ga 3d": 0.008}, "conduction": {"O 2s": 0.323, "O 2p": 0.009, "Ga 4s": 0.649, "Ga 4p": 0.018}}, "gap_eV": {"r²SCAN": 3.173, "HSE06": 4.336, "dielectric-dependent hybrid": 5.244, "that hybrid with spin–orbit coupling": 5.244}, "structure_before_relaxing_A": {"symbols": ["O", "O", "O", "O", "O", "O", "O", "O", "O", "O", "O", "O", "Ga", "Ga", "Ga", "Ga", "Ga", "Ga", "Ga", "Ga"], "cell": [[14.462054, 0.0, 0.0], [0.0, 2.974, 0.0], [3.468443, 0.0, 4.747957]], "positions": [[3.254588, 0.0, 1.030307], [10.485615, 1.487, 1.030307], [12.838873, 0.0, 1.044551], [5.607846, 1.487, 1.044551], [8.092316, 0.0, 1.258209], [15.323344, 1.487, 1.258209], [9.838181, 0.0, 3.489748], [2.607154, 1.487, 3.489748], [5.091625, 0.0, 3.703406], [12.322652, 1.487, 3.703406], [14.67591, 0.0, 3.71765], [7.444883, 1.487, 3.71765], [4.937909, 0.0, 0.028488], [12.168936, 1.487, 0.028488], [12.992589, 0.0, 4.719469], [5.761561, 1.487, 4.719469], [14.49582, 0.0, 1.827963], [7.264793, 1.487, 1.827963], [3.434678, 0.0, 2.919994], [10.665705, 1.487, 2.919994]]}, "structure_after_relaxing_A": {"symbols": ["O", "O", "O", "O", "O", "O", "O", "O", "O", "O", "O", "O", "Ga", "Ga", "Ga", "Ga", "Ga", "Ga", "Ga", "Ga"], "cell": [[14.462054, 0.0, 0.0], [0.0, 2.974, 0.0], [3.372499, 0.0, 4.764345]], "positions": [[3.223642, -0.0, 1.024699], [10.45467, 1.487, 1.024699], [12.805206, -0.0, 1.069778], [5.574179, 1.487, 1.069778], [8.061785, -0.0, 1.262437], [15.292812, 1.487, 1.262437], [9.772768, -0.0, 3.501909], [2.541741, 1.487, 3.501909], [5.029347, -0.0, 3.694567], [12.260374, 1.487, 3.694567], [14.610911, 0.0, 3.739646], [7.379884, 1.487, 3.739646], [4.958981, -0.0, 0.008837], [12.190009, 1.487, 0.008837], [12.875572, -0.0, 4.755509], [5.644545, 1.487, 4.755509], [14.438031, -0.0, 1.887789], [7.207004, 1.487, 1.887789], [3.396522, -0.0, 2.876556], [10.627549, 1.487, 2.876556]]}}, {"material": "β-AlIn₀.₂₅Ga₀.₇₅O₃", "is_an_ordered_model_of_an_alloy": true, "strains_along_the_cell_vectors_in_the_plane_percent": [-1.76, -1.56], "principal_strains_in_the_plane_percent": [-1.76, -1.56], "strain_along_the_growth_percent": 1.41, "mean_bonds_A": {"In–O": 2.119, "Al–O": 1.936, "Al–O in tetrahedra": 1.788, "Ga–O in tetrahedra": 1.833}, "electronic_permittivity_r2scan": 3.39, "share_of_exact_exchange": 0.295, "orbitals_of_the_edges_r2scan": {"valence": {"O 2p": 0.98, "Al 3p": 0.006}, "conduction": {"O 2s": 0.286, "O 2p": 0.097, "In 5s": 0.165, "In 5p": 0.005, "Al 3s": 0.128, "Al 3p": 0.008, "Ga 4s": 0.294, "Ga 4p": 0.015}}, "gap_eV": {"r²SCAN": 3.534, "HSE06": 4.646, "dielectric-dependent hybrid": 5.849, "that hybrid with spin–orbit coupling": 5.849}, "structure_before_relaxing_A": {"symbols": ["O", "O", "O", "O", "O", "O", "O", "O", "O", "O", "O", "O", "In", "Al", "Al", "Al", "Al", "Ga", "Ga", "Ga"], "cell": [[14.462054, 0.0, 0.0], [0.0, 2.974, 0.0], [3.440598, 0.0, 4.700395]], "positions": [[3.248545, 0.0, 1.019986], [10.479572, 1.487, 1.019986], [12.832747, 0.0, 1.034087], [5.60172, 1.487, 1.034087], [8.084937, 0.0, 1.245605], [15.315965, 1.487, 1.245605], [9.817715, 0.0, 3.454791], [2.586688, 1.487, 3.454791], [5.069906, 0.0, 3.666308], [12.300933, 1.487, 3.666308], [14.654107, 0.0, 3.68041], [7.42308, 1.487, 3.68041], [4.937742, 0.0, 0.028202], [12.168769, 1.487, 0.028202], [12.964911, 0.0, 4.672193], [5.733884, 1.487, 4.672193], [14.4851, 0.0, 1.809652], [7.254073, 1.487, 1.809652], [3.417553, 0.0, 2.890743], [10.64858, 1.487, 2.890743]]}, "structure_after_relaxing_A": {"symbols": ["O", "O", "O", "O", "O", "O", "O", "O", "O", "O", "O", "O", "In", "Al", "Al", "Al", "Al", "Ga", "Ga", "Ga"], "cell": [[14.462054, 0.0, 0.0], [0.0, 2.974, 0.0], [3.403988, 0.0, 4.719101]], "positions": [[3.044138, -0.0, 1.064624], [10.535357, 1.487, 0.916067], [12.818987, -0.0, 1.006122], [5.629117, 1.487, 1.27333], [8.202015, -0.0, 1.177316], [15.181158, 1.487, 1.297763], [9.950667, -0.0, 3.344239], [2.484746, 1.487, 3.506301], [4.918162, -0.0, 3.83388], [12.393086, 1.487, 3.691122], [14.640822, -0.0, 3.656959], [7.232248, 1.487, 3.672644], [4.961121, 0.0, 0.003132], [12.178773, 1.487, -0.027618], [13.020982, -0.0, 4.664083], [5.536468, 1.487, 4.779319], [14.401958, -0.0, 1.844751], [7.346728, 1.487, 1.828373], [3.348837, -0.0, 2.905273], [10.83505, 1.487, 2.753332]]}}], "superlattice": {"thicknesses_A": {"β-AlIn₀.₂₅Ga₀.₇₅O₃": 14.2, "β-Ga₂O₃": 14.3}, "atoms_held": [1, 4, 7, 10, 13, 16, 19, 22, 25, 28, 31, 34, 37, 40, 43, 46, 49, 52, 55, 58, 61, 64, 67, 70, 73, 76, 79, 82, 85, 88, 91, 94, 97, 100, 103, 106, 109, 112, 115, 118], "structure_before_relaxing_A": {"symbols": ["O", "O", "O", "O", "O", "O", "O", "O", "O", "O", "O", "O", "O", "O", "O", "O", "O", "O", "O", "O", "O", "O", "O", "O", "O", "O", "O", "O", "O", "O", "O", "O", "O", "O", "O", "O", "In", "In", "In", "Al", "Al", "Al", "Al", "Al", "Al", "Al", "Al", "Al", "Al", "Al", "Al", "Ga", "Ga", "Ga", "Ga", "Ga", "Ga", "Ga", "Ga", "Ga", "O", "O", "O", "O", "O", "O", "O", "O", "O", "O", "O", "O", "O", "O", "O", "O", "O", "O", "O", "O", "O", "O", "O", "O", "O", "O", "O", "O", "O", "O", "O", "O", "O", "O", "O", "O", "Ga", "Ga", "Ga", "Ga", "Ga", "Ga", "Ga", "Ga", "Ga", "Ga", "Ga", "Ga", "Ga", "Ga", "Ga", "Ga", "Ga", "Ga", "Ga", "Ga", "Ga", "Ga", "Ga", "Ga"], "cell": [[14.462054, 0.0, 0.0], [0.0, 2.974, 0.0], [5.867407, 0.0, 28.450338]], "positions": [[3.044138, 0.0, 1.064624], [6.448126, 0.0, 5.783725], [9.852114, 0.0, 10.502826], [10.535357, 1.487, 0.916067], [13.939345, 1.487, 5.635168], [2.881279, 1.487, 10.354269], [12.818987, 0.0, 1.006122], [1.760921, 0.0, 5.725223], [5.164909, 0.0, 10.444324], [5.629117, 1.487, 1.27333], [9.033105, 1.487, 5.992431], [12.437093, 1.487, 10.711532], [8.202015, 0.0, 1.177316], [11.606003, 0.0, 5.896417], [15.009991, 0.0, 10.615518], [0.719104, 1.487, 1.297763], [4.123092, 1.487, 6.016864], [7.52708, 1.487, 10.735965], [9.950667, 0.0, 3.344239], [13.354655, 0.0, 8.06334], [16.758643, 0.0, 12.782441], [2.484746, 1.487, 3.506301], [5.888734, 1.487, 8.225402], [9.292722, 1.487, 12.944503], [4.918162, 0.0, 3.83388], [8.32215, 0.0, 8.552981], [11.726138, 0.0, 13.272082], [12.393086, 1.487, 3.691122], [15.797074, 1.487, 8.410223], [4.739008, 1.487, 13.129324], [14.640822, 0.0, 3.656959], [3.582756, 0.0, 8.37606], [6.986744, 0.0, 13.095161], [7.232248, 1.487, 3.672644], [10.636236, 1.487, 8.391745], [14.040224, 1.487, 13.110846], [4.961121, 0.0, 0.003132], [8.365109, 0.0, 4.722233], [11.769097, 0.0, 9.441334], [18.04618, 1.487, 28.42272], [1.120707, 1.487, 4.691483], [4.524695, 1.487, 9.410584], [13.020982, 0.0, 4.664083], [1.962916, 0.0, 9.383184], [5.366904, 0.0, 14.102285], [5.536468, 1.487, 4.779319], [8.940456, 1.487, 9.49842], [12.344444, 1.487, 14.217521], [14.401958, 0.0, 1.844751], [3.343892, 0.0, 6.563852], [6.74788, 0.0, 11.282953], [7.346728, 1.487, 1.828373], [10.750716, 1.487, 6.547474], [14.154704, 1.487, 11.266575], [3.348837, 0.0, 2.905273], [6.752825, 0.0, 7.624374], [10.156813, 0.0, 12.343475], [10.83505, 1.487, 2.753332], [14.239038, 1.487, 7.472433], [3.180972, 1.487, 12.191534], [13.435606, 0.0, 15.182002], [16.808105, 0.0, 19.946347], [5.71855, 0.0, 24.710692], [6.20458, 1.487, 15.182002], [9.577079, 1.487, 19.946347], [12.949578, 1.487, 24.710692], [8.555116, 0.0, 15.227081], [11.927615, 0.0, 19.991426], [15.300114, 0.0, 24.755771], [15.786143, 1.487, 15.227081], [4.696588, 1.487, 19.991426], [8.069087, 1.487, 24.755771], [3.811695, 0.0, 15.41974], [7.184194, 0.0, 20.184085], [10.556693, 0.0, 24.94843], [11.042722, 1.487, 15.41974], [14.415221, 1.487, 20.184085], [17.78772, 1.487, 24.94843], [5.522678, 0.0, 17.659212], [8.895177, 0.0, 22.423557], [12.267676, 0.0, 27.187902], [12.753705, 1.487, 17.659212], [16.126204, 1.487, 22.423557], [19.498703, 1.487, 27.187902], [15.241311, 0.0, 17.85187], [18.61381, 0.0, 22.616215], [7.524255, 0.0, 27.38056], [8.010284, 1.487, 17.85187], [11.382783, 1.487, 22.616215], [14.755282, 1.487, 27.38056], [10.360821, 0.0, 17.896949], [13.73332, 0.0, 22.661294], [17.105819, 0.0, 27.425639], [17.591848, 1.487, 17.896949], [6.502293, 1.487, 22.661294], [9.874792, 1.487, 27.425639], [15.170945, 0.0, 14.16614], [4.08139, 0.0, 18.930485], [7.453889, 0.0, 23.69483], [7.939919, 1.487, 14.16614], [11.312418, 1.487, 18.930485], [14.684917, 1.487, 23.69483], [8.625482, 0.0, 18.912812], [11.997981, 0.0, 23.677157], [15.37048, 0.0, 28.441502], [15.856509, 1.487, 18.912812], [19.229008, 1.487, 23.677157], [8.139453, 1.487, 28.441502], [10.187941, 0.0, 16.045092], [13.56044, 0.0, 20.809437], [16.932939, 0.0, 25.573782], [17.418968, 1.487, 16.045092], [6.329413, 1.487, 20.809437], [9.701912, 1.487, 25.573782], [13.608486, 0.0, 17.033859], [16.980985, 0.0, 21.798204], [5.89143, 0.0, 26.562549], [6.377459, 1.487, 17.033859], [9.749958, 1.487, 21.798204], [13.122457, 1.487, 26.562549]]}, "structure_after_relaxing_A": {"symbols": ["O", "O", "O", "O", "O", "O", "O", "O", "O", "O", "O", "O", "O", "O", "O", "O", "O", "O", "O", "O", "O", "O", "O", "O", "O", "O", "O", "O", "O", "O", "O", "O", "O", "O", "O", "O", "In", "In", "In", "Al", "Al", "Al", "Al", "Al", "Al", "Al", "Al", "Al", "Al", "Al", "Al", "Ga", "Ga", "Ga", "Ga", "Ga", "Ga", "Ga", "Ga", "Ga", "O", "O", "O", "O", "O", "O", "O", "O", "O", "O", "O", "O", "O", "O", "O", "O", "O", "O", "O", "O", "O", "O", "O", "O", "O", "O", "O", "O", "O", "O", "O", "O", "O", "O", "O", "O", "Ga", "Ga", "Ga", "Ga", "Ga", "Ga", "Ga", "Ga", "Ga", "Ga", "Ga", "Ga", "Ga", "Ga", "Ga", "Ga", "Ga", "Ga", "Ga", "Ga", "Ga", "Ga", "Ga", "Ga"], "cell": [[14.462054, 0.0, 0.0], [0.0, 2.974, 0.0], [5.867407, 0.0, 28.450338]], "positions": [[3.076018, 0.0, 1.078569], [6.448126, 0.0, 5.783725], [9.866794, 0.0, 10.504344], [10.59574, 1.487, 0.95809], [13.939345, 1.487, 5.635168], [2.871861, 1.487, 10.393059], [12.858011, 0.0, 1.012171], [1.760921, 0.0, 5.725223], [5.175381, 0.0, 10.425157], [5.582882, 1.487, 1.269242], [9.033105, 1.487, 5.992431], [12.468424, 1.487, 10.730278], [8.148751, -0.0, 1.230092], [11.606003, 0.0, 5.896417], [15.006019, 0.0, 10.61023], [0.693778, 1.487, 1.326098], [4.123092, 1.487, 6.016864], [7.536526, 1.487, 10.749771], [9.954339, -0.0, 3.362092], [13.354655, 0.0, 8.06334], [16.583404, -0.0, 12.862932], [2.484151, 1.487, 3.502863], [5.888734, 1.487, 8.225402], [9.345306, 1.487, 12.941414], [4.926746, -0.0, 3.840703], [8.32215, 0.0, 8.552981], [11.826465, 0.0, 13.227164], [12.410861, 1.487, 3.69664], [15.797074, 1.487, 8.410223], [4.605286, 1.487, 13.164195], [14.647897, -0.0, 3.676366], [3.582756, 0.0, 8.37606], [6.871268, -0.0, 13.089544], [7.218299, 1.487, 3.692707], [10.636236, 1.487, 8.391745], [14.180121, 1.487, 13.175843], [4.958762, 0.0, -0.031468], [8.365109, 0.0, 4.722233], [11.784186, -0.0, 9.458222], [18.11022, 1.487, 28.44385], [1.120707, 1.487, 4.691483], [4.526225, 1.487, 9.432337], [13.026837, -0.0, 4.683453], [1.962916, 0.0, 9.383184], [5.248196, -0.0, 14.129316], [5.540673, 1.487, 4.795117], [8.940456, 1.487, 9.49842], [12.475668, 1.487, 14.163592], [14.402659, -0.0, 1.883328], [3.343892, 0.0, 6.563852], [6.737894, 0.0, 11.272737], [7.282952, 1.487, 1.855941], [10.750716, 1.487, 6.547474], [14.188152, 1.487, 11.316045], [3.362196, -0.0, 2.918624], [6.752825, 0.0, 7.624374], [10.218876, 0.0, 12.344942], [10.841562, 1.487, 2.789889], [14.239038, 1.487, 7.472433], [3.019039, 1.487, 12.268084], [13.404285, -0.0, 15.167928], [16.808105, 0.0, 19.946347], [5.7036, -0.0, 24.712367], [6.148683, 1.487, 15.140279], [9.577079, 1.487, 19.946347], [12.96301, 1.487, 24.670531], [8.521938, -0.0, 15.216277], [11.927615, 0.0, 19.991426], [15.288135, -0.0, 24.777557], [15.81219, 1.487, 15.227866], [4.696588, 1.487, 19.991426], [8.041403, 1.487, 24.734807], [3.857166, 0.0, 15.370885], [7.184194, 0.0, 20.184085], [10.567182, -0.0, 24.953839], [11.075518, 1.487, 15.407307], [14.415221, 1.487, 20.184085], [17.773065, 1.487, 24.933658], [5.517627, 0.0, 17.641887], [8.895177, 0.0, 22.423557], [12.449923, 0.0, 27.110652], [12.755097, 1.487, 17.665103], [16.126204, 1.487, 22.423557], [19.448708, 1.487, 27.19735], [15.228701, -0.0, 17.847992], [18.61381, 0.0, 22.616215], [7.419344, -0.0, 27.438639], [7.991586, 1.487, 17.846094], [11.382783, 1.487, 22.616215], [14.893766, 1.487, 27.350642], [10.353522, 0.0, 17.878171], [13.73332, 0.0, 22.661294], [17.216112, 0.0, 27.432465], [17.594665, 1.487, 17.879953], [6.502293, 1.487, 22.661294], [9.722768, 1.487, 27.352219], [15.163828, -0.0, 14.187619], [4.08139, 0.0, 18.930485], [7.437163, 0.0, 23.675249], [7.877664, 1.487, 14.143828], [11.312418, 1.487, 18.930485], [14.689794, 1.487, 23.673642], [8.623065, 0.0, 18.893415], [11.997981, 0.0, 23.677157], [15.484299, 0.0, 28.421702], [15.850859, 1.487, 18.895335], [19.229008, 1.487, 23.677157], [8.007081, 1.487, 28.497928], [10.18673, 0.0, 16.005237], [13.56044, 0.0, 20.809437], [16.937582, -0.0, 25.589404], [17.468212, 1.487, 16.015404], [6.329413, 1.487, 20.809437], [9.674069, 1.487, 25.514133], [13.593901, 0.0, 17.021055], [16.980985, 0.0, 21.798204], [5.828822, -0.0, 26.563591], [6.369033, 1.487, 16.999551], [9.749958, 1.487, 21.798204], [13.29263, 1.487, 26.483373]]}}, "run_times": ["r²SCAN relaxation of a strained layer in the DFT code (20 atoms): 19 s on 16 vCPUs (AMD EPYC).", "r²SCAN bands and permittivity of a strained layer in the DFT code (20 atoms): 202 s on 16 vCPUs (AMD EPYC).", "r²SCAN, HSE06, dielectric-dependent hybrid and spin–orbit levels of a strained layer in the DFT code (20 atoms): 49 s on 16 vCPUs (AMD EPYC).", "r²SCAN relaxation of a strained layer in the DFT code (20 atoms): 33 s on 16 vCPUs (AMD EPYC).", "r²SCAN bands and permittivity of a strained layer in the DFT code (20 atoms): 39 s on 16 vCPUs (AMD EPYC).", "r²SCAN, HSE06, dielectric-dependent hybrid and spin–orbit levels of a strained layer in the DFT code (20 atoms): 66 s on 16 vCPUs (Intel Xeon).", "r²SCAN relaxation of the superlattice (120 atoms): 61 s on 16 vCPUs (AMD EPYC)."]}